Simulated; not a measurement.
{"formula": "BOF", "space_group": "Cm", "property": "electronic permittivity and Born charges", "method": {"name": "HSE06 perturbation theory, with the ions held, on the structure from r²SCAN+rVV10", "program": "dft", "known_error": "In our tests of HSE06 on 19 crystals without moments, the electronic permittivity was typically 2% from the measured one, and at worst 35% too low."}, "notes": ["The indices and the reflectance, at normal incidence, hold well below the gap and above the vibrations, and the polarisability is by Clausius and Mossotti's relation. A single permittivity is a mean over directions, and the single index and the reflectance follow from the mean electronic permittivity. The principal indices are listed lowest first, and the birefringence is their spread.", "Tensors have x along a and y in the plane of a and b, and a Born tensor is that of the atom at its site's listed position, with a row for each direction of the field.", "The structure's stability wasn't tested in HSE06.", "The remaining notes are on the crystal's structure and ground state.", "The gap in r²SCAN+rVV10 is typically 20 to 30% too narrow, by our tests."], "caution": "The crystal's structure or ground state is in some doubt; see the notes after the results.", "values": {"electronic_permittivity": 2.06, "refractive_index": 1.44, "principal_refractive_indices": [1.342, 1.416, 1.545], "birefringence": 0.202, "reflectance_below_the_gap": 0.032, "electronic_polarisability_Å3_per_formula_unit": 2.06, "electronic_permittivity_tensor": [[1.87, 0, 0.1], [0, 2.39, 0], [0.1, 0, 1.94]], "born_charges_e": [{"site": "B", "mean": 2.19, "tensor": [[1.49, 0, 0.5], [0, 3.36, 0], [0.52, 0, 1.7]]}, {"site": "O", "mean": -1.42, "tensor": [[-0.75, 0, -0.15], [0, -2.68, 0], [-0.15, 0, -0.84]]}, {"site": "F", "mean": -0.76, "tensor": [[-0.74, 0, -0.35], [0, -0.68, 0], [-0.37, 0, -0.86]]}]}, "structure": {"cell": {"a": 7.909, "b": 2.399, "c": 3.489, "beta": 95.72}, "sites": [["B", "2a", 0, 0, 0], ["O", "2a", 0.435, 0, 0.8631], ["F", "2a", 0.1293, 0, 0.2742]], "relaxed_in": "r²SCAN+rVV10", "starting_structure": "a calculated one from the Alexandria database"}, "ground_state": {"method": "r²SCAN+rVV10", "program": "dft", "energy_above_hull_meV_per_atom": 81, "magnetic_order": "none"}, "notes_on_the_results": {"notes": ["The remaining notes are on the crystal's structure and ground state.", "In a separate calculation of its elastic constants at 0 K, a strain lowered the structure's energy, so it came out mechanically unstable. These values are for it undistorted.", "The crystal lies 81 meV per atom above another structure of this formula, one from our own calculations in space group Pbca, whose strongest bonds, judged by their lengths, form layers."]}, "run_times": {"this_property": ["HSE06 single point (3 atoms, 72 k-points): 5 s on 16 vCPUs (Intel Xeon).", "HSE06 DFPT permittivity and Born charges with their ground state (3 atoms, 72 k-points, further k-points of its own for the field's response): 13 s on 16 vCPUs (Intel Xeon).", "Together these used 4.8 vCPU-minutes."]}}